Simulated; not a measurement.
{"formula": "Mg2TiRh5B2", "space_group": "P4/mbm", "property": "surface energy and work function", "of": {"face": "(1 0 0)", "termination": "Rh, with Mg at 0.37 Å beneath it as cut"}, "method": {"name": "r²SCAN on a slab", "program": "dft", "known_error": "In our r²SCAN tests, work functions were 0.2 eV too low on average and up to 0.7 (37 faces of 16 crystals), and five elements' mean surface energies within 21% of measurement; compounds' are untested."}, "notes": ["The surface stress is rough: in our test on one face of a metal, it went from 0.8 to 1.9 N/m with the mesh and the thickness.", "The cut breaks 29.0 Mg–Rh (2.81 to 2.93 Å), 14.5 Rh–B (2.16 Å), 14.5 Rh–Rh (2.75 to 2.82 Å) and 7.3 Mg–B (2.66 Å) bonds per nm², for the two new faces together.", "The slab is bare and stoichiometric. A learned potential (PET-OMat) chose its cut and starting positions, from which r²SCAN relaxed it. A reconstruction may have been missed, and no other thickness was tried."], "structure": {"cell": {"a": 9.388, "c": 2.936}, "sites": [["Mg", "4g", 0.1764, 0.6764, 0], ["Ti", "2a", 0, 0, 0], ["Rh", "2c", 0, 0.5, 0.5], ["Rh", "8j", 0.071, 0.2163, 0.5], ["B", "4g", 0.3764, 0.8764, 0]], "relaxed_in": "r²SCAN", "starting_structure": "a calculated one from the Materials Cloud three-dimensional crystals database, as copied in the data set Massive Atomic Diversity", "slab": {"atoms": 40, "thickness_A": 18.8, "surface_cell": {"a": 2.94, "b": 9.39, "gamma": 90.0}}}, "values": {"surface_energy_J_per_m2": 2.17, "work_function_eV": 4.14, "tensile_surface_stress_averaged_over_directions_N_per_m": -0.8, "outer_atoms_move_out_from_slab_middle_A": {"Rh": -0.23}}, "ground_state": {"method": "r²SCAN", "program": "dft", "energy_above_hull_meV_per_atom": 2, "magnetic_order": "none"}, "notes_on_the_results": {"notes": ["Another cut of this face gives 2.14 J/m², as the mean of its two sides."]}, "run_times": {"this_property": ["The learned potential PET-OMat, first guess at the structure, which DFT may not use (20 atoms): 8 s on 4 vCPUs (AMD EPYC).", "The learned potential PET-OMat, screening and relaxations of candidate slabs, 3 runs (at most 112 atoms): from 59 s (1 face) to 3.1 min (9 faces) on 16 vCPUs (AMD EPYC), summing to 6.2 min.", "r²SCAN relaxation in a fixed cell, 7 runs (cell with vacuum): from 59 s (40 atoms, 39 k-points, 5 steps) to 5.8 min (60 atoms, 26 k-points, 5 steps) on 16 vCPUs (Intel Xeon), summing to 18 min.", "r²SCAN single point, 11 runs: from 28 s (20 atoms, 950 k-points) to 3.5 min (60 atoms, 57 k-points, cell with vacuum) on 16 vCPUs (Intel Xeon), summing to 19 min.", "Together these used 11 vCPU-hours.", "These runs were for 7 cuts of its faces together."]}}